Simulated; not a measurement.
{"material": "amorphous Hf₆₁Y₃₁Si₈ oxynitride with 8% N", "family": "amorphous high-κ oxides", "design": {"base": "Hf", "second": "Y", "second_percent": 31, "third": "Si", "third_percent": 8, "fourth": null, "fourth_percent": 0, "nitrogen": 8}, "nominal_atomic_percent": {"Hf": 21.99, "N": 5.12, "O": 58.84, "Si": 2.88, "Y": 11.18}, "method": "One cell of this glass, which learned potentials quenched from the melt and DFT then relaxed. One cell's values scatter about the glass's. Springs kept the hot anions from pairing. So fast a quench leaves more disorder than a real glass has, and the composition may really crystallise or unmix. VASP then calculated the cells in r²SCAN+rVV10 at one k-point, without spin. A cell counts as relaxed if no force is over 0.15 eV/Å. A learned potential proposes how the ions follow a strain or a field, and directions in which it slides are pinned. That can leave one cell's modulus a fifth too high. The moduli are Voigt's averages, an upper bound. Neighbours are counted within 1.32 times the cation's usual distance to its three nearest anions, and their means are over the cations. The mean bond length averages each kind of bond's median. The formation energy is from the elements' crystals and molecules, whose runs had their own cutoff and k-meshes, with no correction. The electrons' responses are plain r²SCAN's. The spectrum is of independent electrons on a finer mesh, with the empty bands raised by HSE06's shift. Tauc's line is fitted where α is 30,000 to 200,000 per cm, and no gap is given where it ends well below the cells' lowest transitions. The index is at 633 nm, from ε∞ in a finite field, with that spectrum's dispersion.", "check_against_measurements": {"summary": "Against measurements on dense films and bulk glasses of oxides and oxynitrides, this method's mean error, and its root-mean-square error in a change, were: density 1% low and 5% (45 cases); Young's modulus 18% low and 21% (29 cases); index 1% high and 3% (34 cases); dielectric constant κ 3% low and 37% (76 cases); Tauc gap 13% low and 23% (31 cases, and 1 with no value). Over amorphous materials of all sorts, they were 1% high and 2% for 50 bond lengths, and 1% high and 13% for 53 coordination numbers. No formation energy or thermal conductivity was compared.", "properties": {"density": {"bar": "met", "least_change_taken_as_resolved": "12%"}, "Young's modulus": {"bar": "missed, with an error in a change of 21% (23% among films), against a bar of 11% and 64% for predicting no change", "least_change_taken_as_resolved": "26%"}, "refractive index": {"bar": "missed, with an error in a change of 4.1% among films, against a bar of 3.5% and 19% for predicting no change", "least_change_taken_as_resolved": "7%"}, "dielectric constant κ": {"bar": "missed, with an error in a change of 37% (45% among films), against a bar of 15% and 90% for predicting no change", "least_change_taken_as_resolved": "57%"}, "Tauc gap": {"bar": "missed, with an error in a change of 23%, against a bar of 9% and 39% for predicting no change", "least_change_taken_as_resolved": "26%"}, "mean bond length": {"bar": "missed, with an error in a change of 2.7% among films, against a bar of 2% and 22% for predicting no change", "least_change_taken_as_resolved": "4%"}, "mean coordination number": {"bar": "missed, with an error in a change of 13% (15% among films), against a bar of 10% and 69% for predicting no change", "least_change_taken_as_resolved": "17%"}}}, "atoms_in_the_cell": {"Hf": 22, "N": 5, "O": 59, "Si": 3, "Y": 11}, "density_g_per_cm3": 7.62, "youngs_modulus_gpa": 144.438, "mean_coordination": 6.139, "mean_bond_length_angstrom": 2.147, "formation_energy_ev_per_atom": -3.549, "static_dielectric_constant": 16.334, "refractive_index": 2.057, "tauc_gap_ev": 4.457, "bulk_modulus_gpa": 138.495, "shear_modulus_gpa": 54.456, "electronic_dielectric_constant": 4.097, "hse06_gap_between_levels_at_gamma_ev": 4.703, "failures": [], "structure_from_the_learned_potential": {"cubic_cell_side_angstrom": 10.953, "positions_angstrom": {"Hf": [[2.254, 9.341, 2.404], [8.315, 0.466, 1.045], [7.614, 0.615, 6.363], [0.476, 5.628, 6.603], [4.243, 4.498, 7.105], [2.285, 8.362, 10.401], [9.91, 8.551, 1.082], [2.0, 5.612, 1.345], [7.837, 6.319, 9.866], [2.001, 1.85, 6.391], [5.532, 4.028, 1.838], [4.654, 0.5, 7.654], [7.521, 6.113, 2.835], [7.42, 9.33, 3.366], [7.434, 9.632, 9.617], [5.312, 7.934, 8.128], [10.57, 2.644, 0.538], [2.428, 0.424, 10.086], [4.04, 3.292, 10.186], [4.161, 10.063, 4.799], [1.751, 9.366, 7.171], [10.648, 6.773, 3.73]], "N": [[7.47, 7.358, 7.948], [9.164, 9.964, 10.72], [9.851, 4.142, 6.087], [1.363, 9.662, 9.157], [3.275, 9.993, 0.389]], "O": [[5.853, 2.797, 0.243], [10.608, 1.695, 5.265], [0.618, 1.187, 10.595], [8.954, 7.758, 2.888], [1.378, 7.427, 7.044], [3.963, 2.389, 6.695], [10.853, 9.944, 6.623], [7.768, 1.935, 4.928], [6.114, 4.174, 6.316], [4.007, 4.748, 4.916], [6.486, 7.943, 10.206], [4.306, 1.274, 9.534], [0.576, 8.602, 3.668], [5.852, 8.984, 4.627], [8.901, 2.229, 1.754], [6.758, 10.944, 2.374], [8.957, 1.798, 7.423], [5.526, 0.494, 5.66], [7.094, 6.524, 4.72], [8.424, 9.974, 5.168], [9.318, 5.249, 3.256], [0.142, 5.139, 8.505], [3.761, 10.843, 2.976], [0.437, 2.197, 7.646], [8.113, 4.666, 8.8], [0.307, 2.79, 2.35], [2.126, 4.344, 6.41], [2.234, 0.02, 5.464], [1.163, 0.053, 2.722], [3.027, 1.982, 0.546], [2.97, 7.399, 1.43], [5.775, 9.896, 8.387], [9.351, 7.115, 10.756], [6.441, 1.455, 7.791], [2.188, 2.779, 4.592], [9.912, 6.812, 5.743], [2.566, 4.452, 2.852], [2.647, 4.202, 8.963], [3.899, 9.379, 6.851], [4.024, 7.608, 9.581], [3.988, 4.849, 0.548], [8.442, 10.283, 7.974], [7.021, 3.996, 3.19], [0.861, 4.181, 10.926], [2.559, 0.562, 7.944], [0.346, 6.448, 1.887], [6.607, 8.011, 2.115], [5.272, 4.03, 8.815], [0.856, 8.875, 0.885], [1.721, 6.356, 10.263], [9.25, 10.22, 2.462], [3.298, 8.425, 4.015], [6.893, 5.541, 0.639], [4.713, 2.46, 2.769], [4.624, 6.51, 6.875], [5.301, 5.897, 2.681], [9.046, 1.813, 10.256], [1.218, 5.621, 4.572], [6.711, 0.188, 10.71]], "Si": [[1.315, 4.97, 9.541], [2.419, 4.428, 4.554], [10.143, 2.591, 6.61]], "Y": [[7.233, 2.759, 9.297], [9.329, 3.148, 3.739], [4.962, 0.616, 1.126], [10.264, 0.333, 8.92], [5.701, 2.708, 4.78], [10.74, 10.566, 4.327], [7.912, 5.364, 6.562], [2.317, 1.903, 2.636], [5.098, 7.102, 0.758], [4.865, 6.87, 4.602], [9.062, 8.553, 6.733]]}}, "structure_relaxed_by_dft": {"cubic_cell_side_angstrom": 10.937, "positions_angstrom": {"Hf": [[2.251, 9.329, 2.391], [8.295, 0.464, 1.04], [7.605, 0.596, 6.358], [0.473, 5.613, 6.58], [4.24, 4.473, 7.09], [2.256, 8.348, 10.368], [9.898, 8.538, 1.111], [1.981, 5.598, 1.337], [7.81, 6.303, 9.873], [1.97, 1.84, 6.38], [5.497, 4.032, 1.853], [4.654, 0.512, 7.636], [7.503, 6.104, 2.812], [7.413, 9.311, 3.361], [7.425, 9.586, 9.597], [5.282, 7.938, 8.11], [10.547, 2.638, 0.541], [2.428, 0.434, 10.069], [4.042, 3.296, 10.171], [4.147, 10.047, 4.781], [1.758, 9.379, 7.148], [10.621, 6.755, 3.727]], "N": [[7.47, 7.371, 7.941], [9.149, 9.942, 10.698], [9.834, 4.14, 6.085], [1.343, 9.668, 9.144], [3.274, 9.978, 0.382]], "O": [[5.833, 2.796, 0.258], [10.668, 1.711, 5.3], [0.612, 1.173, 10.611], [8.937, 7.746, 2.903], [1.335, 7.441, 7.027], [3.953, 2.376, 6.676], [10.844, 9.986, 6.633], [7.793, 1.909, 4.916], [6.117, 4.151, 6.306], [4.021, 4.722, 4.91], [6.44, 7.906, 10.172], [4.3, 1.282, 9.514], [0.559, 8.592, 3.642], [5.838, 8.965, 4.607], [8.887, 2.221, 1.767], [6.74, 10.923, 2.371], [8.949, 1.78, 7.417], [5.532, 0.476, 5.643], [7.081, 6.522, 4.706], [8.423, 9.941, 5.161], [9.304, 5.237, 3.236], [0.139, 5.148, 8.485], [3.749, 10.828, 2.964], [0.444, 2.222, 7.685], [8.1, 4.67, 8.792], [0.312, 2.807, 2.351], [2.126, 4.336, 6.393], [2.239, 10.935, 5.448], [1.156, 0.058, 2.713], [3.022, 1.988, 0.532], [2.937, 7.392, 1.424], [5.777, 9.894, 8.358], [9.319, 7.098, 10.772], [6.433, 1.465, 7.77], [2.211, 2.761, 4.584], [9.895, 6.792, 5.721], [2.581, 4.446, 2.842], [2.648, 4.198, 8.942], [3.903, 9.344, 6.836], [3.997, 7.605, 9.559], [3.971, 4.859, 0.547], [8.425, 10.265, 7.962], [6.994, 3.994, 3.195], [0.864, 4.166, 10.906], [2.556, 0.545, 7.914], [0.328, 6.453, 1.87], [6.616, 7.999, 2.083], [5.278, 4.019, 8.798], [0.85, 8.874, 0.874], [1.719, 6.343, 10.248], [9.235, 10.197, 2.453], [3.284, 8.408, 4.002], [6.881, 5.52, 0.66], [4.695, 2.447, 2.772], [4.627, 6.485, 6.873], [5.284, 5.91, 2.682], [9.031, 1.81, 10.251], [1.213, 5.595, 4.552], [6.707, 0.177, 10.678]], "Si": [[1.311, 4.958, 9.522], [2.429, 4.409, 4.541], [10.135, 2.597, 6.636]], "Y": [[7.227, 2.753, 9.282], [9.338, 3.148, 3.742], [4.959, 0.622, 1.115], [10.251, 0.314, 8.914], [5.707, 2.688, 4.768], [10.723, 10.558, 4.316], [7.887, 5.371, 6.551], [2.322, 1.897, 2.625], [5.063, 7.102, 0.765], [4.857, 6.859, 4.61], [9.093, 8.54, 6.735]]}}, "run_times": ["melt and quench on the learned potential PET-MAD-S 1.6 (with VASP's single points, to correct its pressure), 6 runs (97 to 100 atoms): 4,860 to 9,327 s each on 4 vCPUs (AMD EPYC, Intel Xeon).", "r²SCAN+rVV10 relaxation in VASP, 6 runs (97 to 100 atoms): 316 to 984 s each on 16 vCPUs (AMD EPYC, Intel Xeon).", "r²SCAN response to a field in VASP, 4 runs (97 to 100 atoms): 1,032 to 2,131 s each on 16 vCPUs (AMD EPYC, Intel Xeon).", "r²SCAN+rVV10 force constants in VASP, 4 runs (97 to 100 atoms): 682 to 1,213 s each on 16 vCPUs (AMD EPYC, Intel Xeon).", "r²SCAN+rVV10 elastic constants in VASP, 5 runs (97 to 100 atoms): 964 to 1,783 s each on 16 vCPUs (AMD EPYC, Intel Xeon).", "HSE06 levels in VASP, 4 runs (97 to 100 atoms): 280 to 319 s each on 16 vCPUs (AMD EPYC, Intel Xeon).", "r²SCAN optical spectrum in VASP, 4 runs (97 to 100 atoms): 580 to 1,190 s each on 16 vCPUs (AMD EPYC).", "r²SCAN+rVV10 elastic constants in VASP, with no result: 866 s on 16 vCPUs (AMD EPYC)."]}